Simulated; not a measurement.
{"formula": "Cu6Zn3As4S12", "space_group": "P1", "property": "orbital make-up of the electronic states", "method": {"name": "r²SCAN, with Löwdin's projections of the states", "program": "our DFT code", "known_error": "In our tests on 61 crystals, our DFT code and VASP agreed within 0.05 eV on a centre and 1 point on a share nine times in ten, but another choice of orbitals often changes a share by 10 to 60% of itself, and typically moves a centre by 0.1 eV, or by 0.3 for an early metal's d and 0.7 for a metal's p."}, "notes": ["Our DFT code projects the states on free atoms' orbitals, made orthogonal by Löwdin's method, and our own script averages over energy, so counts and shares are approximate.", "A shell's centre is the mean energy of the middle 80% of its filled states, over all its element's atoms, and its marks are the means around their 10% and 90% points. Its count includes its share of the bonds, so a formally empty shell has one too.", "In our tests against measurement (in arXiv:1505.05245 and arXiv:2007.11150), r²SCAN put the d states of Zn and Cd 1.6 to 3.2 eV too high.", "Energies are from the valence-band top, and states are counted down to −12 eV, or −17 for Zn 3d, As 4s, As 4p and S 3p. A shell may have gaps between its marks, so its centre is a mean and needn't be a level. Weight in a distant band can pull a mark far out, and the centre too.", "The shares of the highest filled and the lowest empty state are means over any states that are degenerate with them. Those within 0.3 eV can differ, since a flatter band nearby can outweigh that state.", "The rest of the states lies in shells that aren't named, such as most elements' outer s, or in no orbital, as between the atoms. Most metals' empty p shells aren't projected on, so their neighbours' counts and shares take in part of that weight.", "The remaining notes are on the crystal's structure and ground state.", "r²SCAN puts Cu's and Ag's filled d levels too high, so such a compound's gap is typically 0.6 to 1.1 eV too narrow, and can close."], "structure": {"cell": {"a": 8.295, "b": 8.347, "c": 8.374, "alpha": 107.46, "beta": 107.5, "gamma": 107.16}, "sites": [["Cu", "1a", 0, 0, 0], ["Cu", "1a", 0.0607, 0.225, 0.7], ["Cu", "1a", 0.2096, 0.6874, 0.0855], ["Cu", "1a", 0.4625, 0.3826, 0.1748], ["Cu", "1a", 0.5934, 0.8353, 0.5433], ["Cu", "1a", 0.7562, 0.3193, 0.9484], ["Zn", "1a", 0.3696, 0.143, 0.4818], ["Zn", "1a", 0.5282, 0.6239, 0.8555], ["Zn", "1a", 0.6988, 0.0908, 0.2427], ["As", "1a", 0.1387, 0.4848, 0.3967], ["As", "1a", 0.2726, 0.9098, 0.7607], ["As", "1a", 0.8616, 0.5461, 0.6314], ["As", "1a", 0.9197, 0.7654, 0.3372], ["S", "1a", 0.1121, 0.9012, 0.2211], ["S", "1a", 0.2184, 0.144, 0.9175], ["S", "1a", 0.272, 0.368, 0.6027], ["S", "1a", 0.3478, 0.5846, 0.2901], ["S", "1a", 0.4267, 0.8399, 0.9966], ["S", "1a", 0.5186, 0.0576, 0.7051], ["S", "1a", 0.5898, 0.2905, 0.3907], ["S", "1a", 0.6632, 0.5335, 0.0785], ["S", "1a", 0.7468, 0.7473, 0.7576], ["S", "1a", 0.8085, 0.975, 0.4501], ["S", "1a", 0.9129, 0.218, 0.142], ["S", "1a", 0.9605, 0.4345, 0.8363]], "relaxed_in": "r²SCAN", "starting_structure": "a calculated one from the Materials Project"}, "values": {"filled_shells": {"Cu 3d": {"electrons_per_atom": 9.7, "centre_eV": -2.11, "lower_mark_eV": -4.1, "upper_mark_eV": -0.9}, "Zn 3d": {"electrons_per_atom": 10.0, "centre_eV": -7.63, "lower_mark_eV": -7.8, "upper_mark_eV": -6.7}, "As 4s": {"electrons_per_atom": 1.8, "centre_eV": -11.36, "lower_mark_eV": -15.8, "upper_mark_eV": -3.2}, "As 4p": {"electrons_per_atom": 2.8, "centre_eV": null, "lower_mark_eV": null, "upper_mark_eV": -1.7}, "S 3p": {"electrons_per_atom": 4.8, "centre_eV": -4.34, "lower_mark_eV": -7.1, "upper_mark_eV": -1.2}}, "shares_within_0.3_eV_of_the_valence_band_top_percent": {"S 3p": 47, "Cu 3d": 45, "As 4p": 2, "As 4s": 1, "the rest": 4}, "shares_within_0.3_eV_of_the_conduction_band_bottom_percent": {"S 3p": 35, "As 4p": 34, "As 4s": 7, "Cu 3d": 6, "the rest": 18}, "shares_of_the_highest_filled_state_percent": {"S 3p": 51, "Cu 3d": 42, "As 4p": 3, "As 4s": 1, "Zn 3d": 1, "the rest": 3}, "shares_of_the_lowest_empty_state_percent": {"As 4p": 27, "S 3p": 27, "As 4s": 9, "Cu 3d": 5, "the rest": 31}}, "ground_state": {"method": "r²SCAN", "program": "our DFT code", "energy_above_hull_meV_per_atom": 34, "magnetic_order": "none"}, "notes_on_the_results": {"notes": ["Part of As 4p lies far down, among the s bands, which pull its lower mark down to −12.7 eV, and can pull its centre too, which comes out at −5.38 eV, so neither is given as a value."]}, "run_times": {"this_property": ["Our DFT code, r²SCAN single point with density of states (25 atoms, 4×4×4 k-mesh, 8×8×8 k-mesh for the density of states): 5.1 min on 16 vCPUs (AMD EPYC)."]}}